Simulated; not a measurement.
{"formula": "KNaAsSe3", "space_group": "Cmcm", "property": "optical response and colour of a metal", "method": {"name": "r²SCAN+rVV10", "program": "dft", "known_error": "In our tests on 21 metals, its reflectance near 633 nm missed the measured one by 4 percentage points in the median, but by 19 to 28 in copper, TiN and AuAl₂, and in an earlier test by 38 in VN."}, "notes": ["The spectrum is that of independent particles, without local fields or spin–orbit coupling. The free electrons' damping isn't calculated, but taken as 0.1 eV. The transitions between bands are smeared by 0.1 eV, and their lifetimes, which would smooth peaks and dips, are left out.", "A reflectance is a flat surface's at normal incidence, and the colour is that of its mirror reflection in daylight. They and ε are means over polarisations. The film is free-standing and has that mean ε, and the sunlight is AM1.5G. The sphere is far smaller than the wavelength, and a value for a range is a mean over photon energy. The dip is the lowest clear local minimum from 390 to 750 nm, and its place is only rough.", "The lowest plasmon is taken as the first energy at which ε₁ rises through zero with an ε₂ under 2, or under 5 if that zero is sharp. The strongest peak of energy loss can lie far higher."], "caution": "Some of these results are doubtful; see the notes after them.", "values": {"unscreened_plasma_energy_of_free_electrons_eV": 2.6, "least_unscreened_plasma_energy_over_polarisations_eV": 0.09, "polarisation_of_plasmon_and_onset": "along a", "lowest_plasmon_eV": 1.8, "interband_onset_eV": 1.01, "width_of_clear_window_above_plasmon_eV": 0.0, "reflectance_percent": {"450 nm": 17, "550 nm": 17, "633 nm": 17, "650 nm": 17}, "permittivity_at_633_nm": {"ε1": 4.6, "ε2": 1.2}, "dip_in_reflectance": {"wavelength_nm": 600, "reflectance_percent": 16}, "interband_ε2": {"0.5 eV": 0.0, "0.75 eV": 0.09, "1 eV": 0.63, "1.25 eV": 0.63, "1.5 eV": 0.53, "2 eV": 1.1, "3 eV": 2.0, "5 eV": 5.4}, "colour_CIELAB": {"L*": 48, "a*": -1, "b*": -1, "C*": 1}, "sunlight_absorbed_by_an_opaque_piece_percent": 72, "daylight_through_a_10_nm_film_percent": 81, "width_of_hyperbolic_range_eV": 1.36, "absorption_of_a_small_sphere_in_water_um2_per_um3": {"400 to 700 nm": 7.5, "700 to 1350 nm": 13}, "mean_interband_ε2_from_800_to_2500_nm": 0.41}, "structure": {"cell": {"a": 4.488, "b": 13.49, "c": 11.232}, "sites": [["K", "4c", 0, 0.2634, 0.25], ["Na", "4a", 0, 0, 0], ["As", "4c", 0, 0.5424, 0.25], ["Se", "4c", 0, 0.9536, 0.25], ["Se", "8f", 0, 0.3576, 0.5819]], "relaxed_in": "r²SCAN+rVV10", "starting_structure": "a calculated one from the Alexandria database"}, "ground_state": {"method": "r²SCAN+rVV10", "program": "dft", "energy_above_hull_meV_per_atom": 35, "magnetic_order": "none"}, "notes_on_the_results": {"notes": ["The free electrons' plasma energy is 2.60 eV (4.5 along a, 0.2 along b and 0.1 along c). The plasmon is given for light polarised along a, where the crystal conducts best. With the transitions between bands, the lowest plasmon lies at 1.80 eV, where that polarisation's ε₁ rises through zero and ε₂, with the free electrons' part, is 1.5. By axis, the lowest plasmons are: 1.80 eV along a, none under 8 eV along b and none under 8 eV along c.", "Up to 8 eV, the mean ε₂ of the transitions between bands has local peaks of 5.4 at 4.2 eV, 5.9 at 5.1 eV, 5.2 at 5.9 eV and 7.8 at 7.2 eV. For light polarised along a, the ε₂ of the transitions between bands first reaches 1 at 1.01 eV. It is over 1 at the plasmon, so no clear window, in which it would stay under 1, opens there.", "At 633 nm, depending on the polarisation, it reflects 11% along a, 18% along b and 20% along c, a contrast of 9 points.", "Between 0.5 and 5 eV, a small sphere of it in water absorbs with its most prominent peak at 1.49 eV, where its cross-section for each volume is 50 μm² per μm³ and ε is −3.4 + 1.1i for the polarisation that absorbs most. The sphere's plasmon needs ε₁ near −3.5 and a small ε₂.", "From 0.3 eV, the lowest energy that is looked at, to 1.66 eV the crystal is hyperbolic: ε₁ is negative for one polarisation and positive for another, and in both larger in size than ε₂. The loss matters least at 0.78 eV, where ε is −27 + 4.4i along a, 5.8 + 0.05i along b and 6.3 + 0.17i along c. Its upper end is set by the negative ε₁, and just beyond it ε is −1.0 + 1.1i along a.", "Its free electrons move almost only along one direction. Such a metal often opens a gap by a Peierls distortion, which needs a larger cell or less symmetry than the relaxation allows."]}, "run_times": {"this_property": ["r²SCAN+rVV10 single point with independent-particle optics (12 atoms, 192 k-points, 175 bands, k·p interpolation between the k-points): 79 s on 16 vCPUs (Intel Xeon)."]}}